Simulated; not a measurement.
{"formula": "KCdCo2Cl8", "space_group": "P-1", "property": "refractive index and optical absorption", "method": {"name": "r²SCAN+U+rVV10 by independent particles, moved to HSE06's gap, without excitons, local fields, phonons or spin–orbit coupling", "program": "dft", "known_error": "We have no test on magnets, and in our tests on 54 other crystals with direct gaps over 1.2 eV, it missed the refractive index measured below the gap by 3% on average."}, "notes": ["HSE06 can hold up moments and open a false gap in a compound that is really a metal, as many with one d electron or a mixed valence are.", "The onsets share the error of HSE06's gap. In our tests on 44 magnetic insulators of 3d metals, HSE06 missed the measured gap, mostly an edge of absorption, by 0.7 eV on average, and was usually too wide.", "The remaining notes are on the crystal's structure and ground state.", "In our tests on five chlorides and bromides, the gap in r²SCAN with a U was up to 1.5 eV too narrow.", "r²SCAN+U+rVV10 can choose the wrong magnetic order, or give one to a crystal that really has none."], "caution": "Some of these results are doubtful; see the notes after them.", "structure": {"cell": {"a": 6.207, "b": 6.309, "c": 9.366, "alpha": 71.87, "beta": 73.12, "gamma": 60.63}, "sites": [["K", "1a", 0, 0, 0], ["Cd", "1h", 0.5, 0.5, 0.5], ["Co", "2i", 0.2485, 0.2411, 0.253], ["Cl", "2i", 0.1151, 0.7858, 0.6764], ["Cl", "2i", 0.2062, 0.5748, 0.319], ["Cl", "2i", 0.3453, 0.2971, 0.0026], ["Cl", "2i", 0.4313, 0.115, 0.6643]], "relaxed_in": "r²SCAN+U+rVV10 (U = 2.3 eV on Co)", "starting_structure": "a calculated one from the Alexandria database"}, "values": {"refractive_index_at_long_wavelengths": 3.24, "electronic_permittivity": 10.5, "refractive_index_at_589_nm": 1.64, "refractive_index_at_589_nm_by_polarisation": {"at 49° from b": 1.5, "at 44° from c": 1.65, "at 10° from a": 1.76}, "birefringence_at_long_wavelengths": 2.483, "birefringence_at_589_nm": 0.258, "abbe_number": null, "onset_of_direct_absorption_at_1_per_μm_eV": 0.42, "onset_above_band_gap_eV": 0.08, "onset_of_direct_absorption_at_10_per_μm_eV": 0.43, "direct_absorption_at_589_nm_per_μm": 1.4, "efficiency_of_an_ideal_solar_cell_0.5_μm_thick_by_direct_absorption_percent": 6.5}, "ground_state": {"method": "r²SCAN+U+rVV10", "program": "dft", "energy_above_hull_meV_per_atom": 99, "magnetic_order": "antiferromagnetic", "kind_of_order_is_decided_in_this_method": false}, "notes_on_the_results": {"notes": ["Every transition is moved up by 0.21 eV, which makes the least direct gap 0.42 eV, as in HSE06. The band gap in HSE06 is 0.35 eV, and without phonons nothing is absorbed between the two.", "The transition across r²SCAN+U+rVV10's least direct gap is weak: its Kane energy 2|p|²/m is 0.05 eV, as a mean over polarisations. No transition at that point up to 3.0 eV higher has a mean Kane energy of 1 eV. But absorption is strong just above that gap, so the transition across the least direct gap doesn't describe the edge.", "Some polarisation reaches 1 per μm at 0.42 eV, and at 0.58 eV all of them do, a spread of 0.15 eV. The first polarisation lies at 31° from c and the last at 56° from a, 88° apart.", "Up to 7 eV, the mean ε₂, smoothed by 0.1 eV, has peaks of 2.1 at 1.0 eV, 1.1 at 4.2 eV and 1.4 at 5.5 eV.", "Light of 589 nm lies above the direct gap, so the index there is the real part of a complex one, which we haven't tested and which can change fast with the wavelength. The mean index rises by 0.2098 from 656 to 486 nm, for an Abbe number of 3.0, which doesn't count, since the crystal absorbs at or near those wavelengths.", "Sunlight (AM1.5G) offers 67.8 mA/cm² above the band gap of 0.35 eV, of which a film 500 nm thick on a mirror, with no reflection at its front, absorbs 61.8 by direct transitions. With only the radiative loss of a perfect absorber with that gap, a film's efficiency would be 6.5%. That is as uncertain as the absorption near the edge.", "The shift exceeds the gap that it corrects, so the strength of the absorption near the edge is uncertain. Where that absorption is strong, the index is uncertain too, even at long wavelengths. In a magnet one shift for all transitions is crude, and those within an ion's own shell, which colour many such crystals, are missing.", "The remaining notes are on the crystal's structure and ground state.", "The crystal's relaxation began in space group R-3 with 12 atoms in the primitive cell, and didn't keep that symmetry.", "The magnetic order is undecided, since the lowest states are too close to rank with confidence."]}, "run_times": {"this_property": ["HSE06 single point with band energies, 3 runs (24 atoms, 18 k-points, spin-polarised): from 99 s (bands at 8 k-points) to 2.6 min (bands at 14 k-points) on 32 vCPUs (Intel Xeon), summing to 6.2 min.", "PBEsol+U single point, 2 runs (24 atoms, 6 k-points, spin-polarised): 14 to 15 s each on 4 vCPUs (Intel Xeon).", "PBEsol+U search for the lowest filling of the orbitals (24 atoms, 6 k-points, spin-polarised, light settings): 2.1 min on 4 vCPUs (Intel Xeon).", "r²SCAN+U+rVV10 single point with independent-particle optics (24 atoms, 192 k-points, 96-point k-mesh for the optics, 248 bands, k·p interpolation between the k-points, spin-polarised): 6.3 min on 16 vCPUs (Intel Xeon).", "r²SCAN+U+rVV10 single point with independent-particle optics (24 atoms, 192 k-points, 1 k-point for the optics, 50 empty bands, spin-polarised): 6.6 min on 16 vCPUs (Intel Xeon).", "Together these used 6.9 vCPU-hours."]}}